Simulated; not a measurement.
{"formula": "CaNi2Ga", "space_group": "R-3m", "property": "orbital make-up of the electronic states", "method": {"name": "r²SCAN, with Löwdin's projections of the states", "program": "our DFT code", "known_error": "In our tests on 61 crystals, our DFT code and VASP agreed within 0.05 eV on a centre and 1 point on a share nine times in ten, but another choice of orbitals often changes a share by 10 to 60% of itself, and typically moves a centre by 0.1 eV, or by 0.3 for an early metal's d and 0.7 for a metal's p."}, "notes": ["Our DFT code projects the states on free atoms' orbitals, made orthogonal by Löwdin's method, and our own script averages over energy, so counts and shares are approximate.", "A shell's centre is the mean energy of the middle 80% of its filled states, over all its element's atoms, and its marks are the means around their 10% and 90% points. Its count includes its share of the bonds, so a formally empty shell has one too.", "Energies are from the Fermi level, and states are counted down to −12 eV, or −17 for Ga 4s and Ga 4p. A shell may have gaps between its marks, so its centre is a mean and needn't be a level. Weight in a distant band can pull a mark far out, and the centre too.", "Densities of states are of both spins, and are converged to about 5%, except beside narrow peaks and in dips. Those at the Fermi level are averaged over about 0.1 eV, so beside a steep edge they take in its tail.", "The rest of the states lies in shells that aren't named, such as most elements' outer s, or in no orbital, as between the atoms. Most metals' empty p shells aren't projected on, so their neighbours' counts and shares take in part of that weight.", "The empty d shell of Ca is projected on for the shares, and not for the counts.", "The d shell of Ca is wide enough to take in part of the neighbours' states, so its weight at the Fermi level can be too high."], "caution": "The crystal's structure or ground state is in some doubt; see the notes after the results.", "values": {"filled_shells": {"Ni 3d": {"electrons_per_atom": 9.0, "centre_eV": -1.79, "lower_mark_eV": -3.1, "upper_mark_eV": -0.7}, "Ga 4s": {"electrons_per_atom": 1.4, "centre_eV": -7.05, "lower_mark_eV": -8.5, "upper_mark_eV": -3.1}, "Ga 4p": {"electrons_per_atom": 2.9, "centre_eV": -2.93, "lower_mark_eV": -4.9, "upper_mark_eV": -0.6}}, "states_at_the_fermi_level_per_eV_per_atom": 0.63, "mean_states_per_eV_per_atom_in_ranges_from_the_fermi_level": {"−1.5 to 0 eV": 1.25, "−0.3 to 0 eV": 0.57, "0 to 0.3 eV": 0.55, "0 to 1.5 eV": 0.48}, "shares_at_the_fermi_level_percent": {"Ni 3d": 52, "Ga 4p": 23, "Ca 3d": 10, "Ga 4s": 2, "the rest": 13}, "states_at_the_fermi_level_per_eV_per_atom_of_its_element": {"Ca 3d": 0.26, "Ni 3d": 0.65, "Ga 4s": 0.039, "Ga 4p": 0.59}}, "structure": {"cell": {"a": 4.1, "c": 14.702}, "sites": [["Ca", "3a", 0, 0, 0], ["Ni", "6c", 0, 0, 0.1875], ["Ga", "3b", 0, 0, 0.5]], "relaxed_in": "r²SCAN", "starting_structure": "a calculated one from the Alexandria database"}, "ground_state": {"method": "r²SCAN", "program": "our DFT code", "energy_above_hull_meV_per_atom": 8, "magnetic_order": "none"}, "notes_on_the_results": {"notes": ["Within 1.5 eV of the Fermi level the density of states, per eV and atom and averaged over about 0.1 eV, is highest (2.80) at −0.90 eV. It stays above half of that from −1.08 to −0.63 eV. Within 1.5 eV of the Fermi level it is lowest (0.40) at +1.30 eV.", "The remaining notes are on the crystal's structure and ground state.", "Another structure of this formula, one built by analogy with a form of CaNi₂Cu, in space group R-3m too but with its atoms arranged differently, lies 8 meV per atom below the crystal."]}, "run_times": {"this_property": ["Our DFT code, r²SCAN single point with density of states, 2 runs (4 atoms, 10×10×10 k-mesh, 19×19×19 k-mesh for the density of states): 31 to 32 s each on 4 vCPUs (AMD EPYC).", "Of these, the runs added for the analysis of the shells (methods run: r²SCAN) used 2.1 vCPU-minutes.", "Of these, the runs added for the analysis of the Fermi level (methods run: r²SCAN) used 2.1 vCPU-minutes.", "A calculation may also rest on runs that weren't added for it."]}}